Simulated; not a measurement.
{"formula": "SrCu3Zr4O12", "space_group": "Im-3", "property": "band gap and magnetic moments under pressure", "method": {"name": "r²SCAN, from cells of slightly less and more volume with the shape and atoms relaxed, at 0 K", "program": "dft", "known_error": "In our tests of r²SCAN on nine mostly stiff crystals without moments, the gap's dE/d ln V was on average 1.0 eV from the measured one and its dE/dP 7 meV per GPa, though a soft crystal's error per GPa can be many times that, and those tests say nothing of a magnet's slopes."}, "notes": ["The remaining notes are on the crystal's structure and ground state.", "r²SCAN can choose the wrong magnetic order, or give one to a crystal that really has none."], "caution": "Some of these results are doubtful; see the notes after them.", "structure": {"cell": {"a": 7.802}, "sites": [["Sr", "2a", 0, 0, 0], ["Cu", "6b", 0, 0.5, 0.5], ["Zr", "8c", 0.25, 0.25, 0.25], ["O", "24g", 0, 0.1686, 0.3098]], "relaxed_in": "r²SCAN", "starting_structure": "a calculated one from the Alexandria database"}, "values": {"gap_slope_with_pressure_meV_per_GPa": 2.5, "gap_slope_with_log_volume_eV": -0.5, "least_direct_gap_slope_with_log_volume_eV": -0.35, "log_moment_slope_with_log_volume": 0.14, "hydrostatic_bulk_modulus_GPa": 201}, "ground_state": {"method": "r²SCAN", "program": "dft", "energy_above_hull_meV_per_atom": 69, "band_gap_eV": 1.55, "magnetic_order": "antiferromagnetic"}, "notes_on_the_results": {"notes": ["With 2% less and more volume (steps of 0.02 in ln V), and the shape and atoms relaxed, in the same magnetic order, the pressure changes by +4.19 and −3.84 GPa, which is a bulk modulus of 201 GPa.", "The r²SCAN gap changes by +9 meV when squeezed and by −11 meV when stretched, so dE/d ln V is −0.50 eV and dE/dP is 2.5 meV per GPa.", "The least direct gap changes by +5 meV when squeezed and by −9 meV when stretched, so its dE/d ln V is −0.35 eV and its dE/dP is 1.7 meV per GPa. The two sides differ, so that slope is rough.", "The integral of the spin density's size, which is 0.16 μB per atom, changes by −0.28% when squeezed and by +0.27% when stretched, so d ln m/d ln V is 0.14.", "A slope of under 1 eV in the volume is within the method's error, so even its sign is unsure.", "The remaining notes are on the crystal's structure and ground state.", "Without a U, the gap in r²SCAN of a compound with moments on an open d shell can be several times too narrow."]}, "run_times": {"this_property": ["r²SCAN relaxation in a fixed cell, 3 runs (40 atoms, 5×5×5 k-mesh, spin-polarised): from 27 s (2 steps) to 44 s (3 steps) on 16 vCPUs, summing to 1.7 min.", "r²SCAN single point with band energies, 3 runs (40 atoms, 5×5×5 k-mesh, bands at 20 k-points, spin-polarised): 31 to 40 s each on 16 vCPUs, summing to 1.8 min.", "Together these used 56 vCPU-minutes."]}}